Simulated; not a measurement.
{"formula": "RbHgPuTe3", "space_group": "P2_1/m", "property": "electric field gradients and quadrupole couplings", "method": {"name": "r²SCAN+rVV10", "program": "dft", "known_error": "These runs use the DFT code's usual PAW data, as the ground state did."}, "notes": ["The gradients are for atoms at rest. Vzz is the tensor's principal value of largest size. A coupling is the size of eQVzz/h, for the isotope's tabulated quadrupole moment Q (Stone, IAEA, INDC(NDS)-0833, 2021). A site's number counts its element's sites in the structure's order.", "Spin–orbit coupling is left out, which can move the gradients at and beside Hg, Pu and Te. In our tests it moved some heavy elements' by next to nothing, and Bi's in Bi₂Se₃ by over half.", "We haven't compared a gradient at Hg with measurement, so the known error doesn't cover it.", "The gradients are those of the magnetic state, whose order, uneven filling of the orbitals or slight distortion can give a site a gradient or an asymmetry that the structure's symmetry forbids. Where it makes a site's atoms differ, the largest is given. An NQR line leaves out the hyperfine field of that order, which would split it.", "The remaining notes are on the crystal's structure and ground state.", "A partly filled 5f shell has several states in r²SCAN, and a calculation can end in one that is up to 0.1 eV per atom above the lowest, with another gap and another ranking of the magnetic orders.", "r²SCAN+rVV10 can choose the wrong magnetic order, or give one to a crystal that really has none."], "caution": "Some of these results are doubtful; see the notes after them.", "structure": {"cell": {"a": 9.394, "b": 4.567, "c": 10.836, "beta": 107.01}, "sites": [["Rb", "2e", 0.2264, 0.25, 0.2653], ["Hg", "2e", 0.0899, 0.25, 0.6206], ["Pu", "2e", 0.6821, 0.25, 0.1381], ["Te", "2e", 0.0891, 0.25, 0.8767], ["Te", "2e", 0.5367, 0.25, 0.8401], ["Te", "2e", 0.7685, 0.25, 0.4553]], "relaxed_in": "r²SCAN+rVV10", "starting_structure": "a calculated one from the Alexandria database"}, "values": {"sites": {"Rb": {"Vzz_1e21_V_per_m2": 1.7, "asymmetry": 0.07, "isotope": "87Rb", "quadrupole_coupling_size_MHz": 5.47, "highest_NQR_line_MHz": 2.74}, "Hg": {"Vzz_1e21_V_per_m2": -11.6, "asymmetry": 0.93, "Vzz_axis": "at 14° to its shortest bond (to Te)", "isotope": "201Hg", "quadrupole_coupling_size_MHz": 108, "highest_NQR_line_MHz": 61.5}, "Pu": {"Vzz_1e21_V_per_m2": null}, "Te1": {"Vzz_1e21_V_per_m2": 43.0, "asymmetry": 0.05}, "Te2": {"Vzz_1e21_V_per_m2": -3.47, "asymmetry": 0.09}, "Te3": {"Vzz_1e21_V_per_m2": -23.3, "asymmetry": 0.33}}}, "ground_state": {"method": "r²SCAN+rVV10", "program": "dft", "energy_above_hull_meV_per_atom": 16, "magnetic_order": "ferromagnetic", "kind_of_order_is_decided_in_this_method": false}, "notes_on_the_results": {"notes": ["In 10²¹ V/m², Vzz comes out as −13.8 (asymmetry 0.75) at Pu. That isn't given as a value, since the f shell may be partly filled, and this calculation can't be relied on for which of its orbitals are filled.", "Where the asymmetry is near 1, Vzz's sign and axis say little.", "The remaining notes are on the crystal's structure and ground state.", "The ground state's moments on plutonium are the spins alone, without the orbital moments that spin–orbit coupling brings. The real moments on plutonium, and their order, may be quite different, or they may vanish.", "In r²SCAN+rVV10, a gap as narrow as this crystal's is often half the real one, or less.", "We don't give the band gap with spin–orbit coupling, which is in doubt."]}, "run_times": {"this_property": ["r²SCAN+rVV10 single point with electric field gradients (12 atoms, 96 k-points, spin-polarised): 2.2 min on 4 vCPUs (Intel Xeon)."]}}